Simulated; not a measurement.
{"formula": "BaWO4", "space_group": "Cmcm", "property": "Bader charges", "method": {"name": "r²SCAN, with Bader's analysis of the density", "program": "our DFT code", "known_error": "In our tests on over 100 crystals, our DFT code's and VASP's mean charges of an element differed by 0.01 e in the median, and by about 0.3 e at most, in perchlorates, where our DFT code's match a calculation with all the electrons."}, "notes": ["Sites are numbered by element in the order of the structure's list, and are given only where an element's atoms differ by 0.05 e or more.", "A Bader charge is not an oxidation state: in a salt it's usually smaller, and in an alloy it also counts how the atoms share the space.", "Our own script averages the atoms' charges, and gives any maximum of the density on a bond between two like atoms of a non-metal or metalloid to those atoms.", "The values leave out spin–orbit coupling.", "The remaining notes are on the crystal's structure and ground state.", "The gap in r²SCAN is typically 20 to 30% too narrow, by our tests."], "structure": {"cell": {"a": 3.955, "b": 14.457, "c": 5.939}, "sites": [["Ba", "4c", 0, 0.3605, 0.25], ["W", "4c", 0, 0.0953, 0.25], ["O", "4a", 0, 0, 0], ["O", "4c", 0, 0.5821, 0.25], ["O", "8f", 0, 0.1815, 0.0312]], "relaxed_in": "r²SCAN", "starting_structure": "a calculated one from the Materials Project"}, "values": {"mean_charges_e": {"Ba": 1.66, "W": 3.11, "O": -1.19}, "charges_of_unlike_sites_e": {"O1": -1.29, "O2": -1.23, "O3": -1.13}, "mean_basin_volumes_Å3": {"Ba": 22.2, "W": 8.8, "O": 13.5}}, "ground_state": {"method": "r²SCAN", "program": "our DFT code", "energy_above_hull_meV_per_atom": 109, "magnetic_order": "none"}, "notes_on_the_results": {"notes": ["The remaining notes are on the crystal's structure and ground state.", "The crystal lies 109 meV per atom above another structure of this formula, one from the Materials Project in space group I4_1/a."]}, "run_times": {"this_property": ["Our DFT code, r²SCAN single point with Bader charges (12 atoms, 240 k-points): 22 s on 4 vCPUs (AMD EPYC)."]}}